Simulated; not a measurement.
{"formula": "Ru2TiGe", "space_group": "Fm-3m", "property": "Seebeck coefficient against doping and temperature", "of": {"carriers": "holes"}, "method": {"name": "Boltzmann equation at a constant relaxation time, on r²SCAN's bands with spin–orbit coupling", "program": "The DFT code and BoltzTraP2 26.3.1", "known_error": "In our tests on six undoped semimetals at 300 K, it had the wrong sign in four, and missed the measured coefficients by 9 to 177 μV/K. In later tests with the DFT code on ScAs and WSi₂, whose bands overlap by over 1 eV, it had the right signs, and missed their small coefficients by up to 7 μV/K. In our tests on 18 doped crystals with gaps under 1 eV in r²SCAN, it missed 76 measured coefficients by 24 μV/K in the median, and nine in ten by under 100."}, "notes": ["BoltzTraP2 interpolated the bands from 99 k-points that symmetry leaves distinct, and misses further points near the edges by about 2 meV.", "In an intermetallic compound of a transition metal, HSE06 can make the gap far too wide.", "The undoped values hang on the gap, and the coefficient above all on the assumption that electrons and holes have the same relaxation time.", "Each mass is that of one parabolic band with as many holes and the same conductivity or Seebeck coefficient. Those are of the holes alone, and count the undoped crystal's own among them.", "While one sign of carrier conducts, the coefficient depends on how the relaxation time changes with energy, and not on its length. The second set of values has scattering in proportion to the density of states, which in doped crystals missed measurements by more, nearly always falling short, and sometimes had the wrong sign.", "Doping only moves the Fermi level in the static crystal's bands, which is crude at 10²¹ per cm³. Phonon drag and polarons are left out, and whether the crystal can be so doped or so heated isn't calculated.", "The remaining notes are on the crystal's structure and ground state.", "In an intermetallic compound, boride, carbide or silicide of a transition metal, the gap in r²SCAN can be too wide as well as too narrow."], "caution": "Some of these results are doubtful; see the notes after them.", "values": {"net_doping_per_cm3": [1e+18, 1e+19, 1e+20, 1e+21], "seebeck_coefficient_microvolt_per_K": {"300 K": [107, 168, 64, null], "600 K": [79, 107, 112, null], "900 K": [74, 83, 120, null]}, "seebeck_coefficient_with_scattering_by_density_of_states_microvolt_per_K": {"300 K": [158, 122, 34, null], "600 K": [132, 128, 68, null], "900 K": [117, 115, 86, null]}, "conductivity_over_relaxation_time_1e18_per_ohm_m_s": {"300 K": [0.68, 1.4, 12, null], "600 K": [3.3, 3.7, 11, null], "900 K": [8.0, 8.3, 13, null]}, "undoped_seebeck_coefficient_microvolt_per_K": {"300 K": 80, "600 K": 75, "900 K": 73}, "undoped_seebeck_coefficient_with_scattering_by_density_of_states_microvolt_per_K": {"300 K": 157, "600 K": 132, "900 K": 117}, "undoped_conductivity_over_relaxation_time_1e18_per_ohm_m_s": {"300 K": 0.64, "600 K": 3.3, "900 K": 8.0}, "undoped_carriers_of_each_sign_per_cm3": {"300 K": 3.5e+18, "600 K": 2e+19, "900 K": 5.7e+19}, "fermi_level_below_the_valence_band_top_eV": {"300 K": [0.0, 0.03, 0.17, null], "600 K": [0.02, 0.04, 0.16, null], "900 K": [0.07, 0.07, 0.15, null]}, "conductivity_mass_in_electron_masses": {"300 K": [0.21, 0.22, 0.24, null], "600 K": [0.23, 0.23, 0.25, null], "900 K": [0.26, 0.26, 0.27, null]}, "seebeck_mass_in_electron_masses": {"300 K": [0.41, 0.42, 0.47, null], "600 K": [0.45, 0.46, 0.47, null], "900 K": [0.47, 0.48, 0.48, null]}, "highest_power_factor_over_relaxation_time_1e10_W_per_m_K2_s": {"300 K": 5.7, "600 K": 15, "900 K": 24}, "doping_at_that_power_factor_per_cm3": {"300 K": 4e+19, "600 K": 1e+20, "900 K": 3e+20}, "seebeck_coefficient_at_that_power_factor_microvolt_per_K": {"300 K": 110, "600 K": 109, "900 K": 99}, "with_a_coefficient_of_at_least_100_microvolt_per_K": {"highest_power_factor_over_relaxation_time_1e10_W_per_m_K2_s": {"900 K": 24}, "doping_at_that_power_factor_per_cm3": {"900 K": 2e+20}, "seebeck_coefficient_at_that_power_factor_microvolt_per_K": {"900 K": 100}}, "gap_of_these_bands_eV": 0.06}, "structure": {"cell": {"a": 6.039}, "sites": [["Ru", "8c", 0.25, 0.25, 0.25], ["Ti", "4a", 0, 0, 0], ["Ge", "4b", 0.5, 0.5, 0.5]], "relaxed_in": "r²SCAN", "starting_structure": "a calculated one from the Materials Cloud three-dimensional crystals database, as copied in the data set Massive Atomic Diversity"}, "ground_state": {"method": "r²SCAN", "program": "dft", "energy_above_hull_meV_per_atom": 0, "magnetic_order": "none"}, "notes_on_the_results": {"notes": ["The undoped crystal's own electrons and holes change the coefficient by 10 μV/K or more up to 10¹⁹ per cm³ at 300 K, up to 10¹⁹ at 600 K and up to 10²⁰ at 900 K, and the second set's often at heavier doping and lower temperature too. Those values hang on the gap, and on giving electrons and holes the same relaxation time. HSE06 gives these bands a gap of 0.69 eV.", "The bands have a gap of 0.06 eV, against a gap of 0.07 eV without spin–orbit coupling. A narrow gap or an overlap can change much with the method, and these results with it.", "Within 0.3 eV of their top, the valence bands have maxima at Γ (one valley, shared by 2 bands) and at Γ (one valley, 0.04 eV lower).", "A null Seebeck coefficient at one doping is where the Fermi level would lie over 0.5 eV beyond the gap, which wasn't calculated.", "The highest power factor is sought among the dopings of 10¹⁷ to 10²¹ per cm³ that give the coefficient the carriers' own sign, and leave the Fermi level within 0.5 eV of the gap. At 900 K its coefficient is under 100 μV/K in size, so the carriers' own conduction of heat would leave a poor thermoelectric."]}, "run_times": {"this_property": ["r²SCAN+SOC single point with band energies, 4 runs (4 atoms, 1,024 k-points): from 8 s (bands at 14 k-points) to 14 s (bands at 57 k-points) on 4 vCPUs (AMD EPYC), summing to 45 s.", "BoltzTraP2, band interpolation and Boltzmann transport (4 atoms, 7 bands, 99 irreducible k-points): 15 s on 4 vCPUs (AMD EPYC).", "BoltzTraP2, band interpolation and search for valleys (4 atoms, 7 bands, 99 irreducible k-points): 17 s on 4 vCPUs (AMD EPYC).", "Together these used 5.1 vCPU-minutes."]}}